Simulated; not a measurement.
{"formula": "BiTeO4", "space_group": "Cc", "property": "infrared spectrum", "method": {"name": "r²SCAN, from the harmonic vibrations at Γ and the Born charges", "program": "dft", "known_error": "In our tests of r²SCAN on 200 measured infrared and Raman lines of 41 crystals, half of the frequencies were within 1.6% and nine in ten within 7%, soft ones worst, but no intensity was compared with a measurement."}, "notes": ["By symmetry, the optical modes are 34A′ + 35A″, seen in both Raman and infrared spectra.", "Only a few kinds of bond are examined in naming a mode's motion, so it may also stretch others.", "The lines are at their harmonic, transverse frequencies. Stability away from Γ wasn't calculated. Intensities are areas, averaged over directions and for a mole of the formula as it's written. A relative one has the largest as 100. Brackets give the direction of the field that is absorbed. Only the main shares of the kinetic energy are given.", "r²SCAN can greatly overstate the polar distortion of a salt of Pb or Bi, and the frequencies and the static permittivity may then be well off.", "The values leave out spin–orbit coupling.", "The remaining notes are on the crystal's structure and ground state.", "With spin–orbit coupling a gap in r²SCAN is usually too narrow, so it needn't be nearer the real one than the gap without."], "structure": {"cell": {"a": 12.84, "b": 5.606, "c": 10.297, "beta": 114.69}, "sites": [["Bi", "4a", 0, 0.0352, 0], ["Bi", "4a", 0.2248, 0.4554, 0.5849], ["Te", "4a", 0.0027, 0.4919, 0.239], ["Te", "4a", 0.2727, 0.0803, 0.8569], ["O", "4a", 0.0747, 0.2796, 0.4003], ["O", "4a", 0.1034, 0.2648, 0.8593], ["O", "4a", 0.1056, 0.3786, 0.16], ["O", "4a", 0.1845, 0.101, 0.6517], ["O", "4a", 0.3165, 0.3961, 0.8394], ["O", "4a", 0.3933, 0.0912, 0.3226], ["O", "4a", 0.4032, 0.2546, 0.626], ["O", "4a", 0.4291, 0.2161, 0.0873]], "relaxed_in": "r²SCAN", "starting_structure": "a calculated one from the Materials Project"}, "values": {"infrared_active_lines": 69, "strongest_line_cm-1": 326, "its_intensity_km_per_mol": 594, "total_intensity_km_per_mol": 6349, "highest_polar_longitudinal_frequency_cm-1": 749, "lines": [{"frequency_cm-1": 57, "symmetry": "A″ (∥ b)", "relative_intensity": 0, "raman_active": true, "kinetic_energy": "Bi 88%"}, {"frequency_cm-1": 57, "symmetry": "A′ (⊥ b)", "relative_intensity": 0, "raman_active": true, "kinetic_energy": "Bi 78%"}, {"frequency_cm-1": 59, "symmetry": "A″ (∥ b)", "relative_intensity": 1, "raman_active": true, "kinetic_energy": "Bi 58%, Te 33%"}, {"frequency_cm-1": 65, "symmetry": "A′ (⊥ b)", "relative_intensity": 24, "raman_active": true, "kinetic_energy": "Bi 76%, Te 16%"}, {"frequency_cm-1": 68, "symmetry": "A″ (∥ b)", "relative_intensity": 1, "raman_active": true, "kinetic_energy": "Bi 53%, Te 30%, O 17%"}, {"frequency_cm-1": 85, "symmetry": "A″ (∥ b)", "relative_intensity": 0, "raman_active": true, "kinetic_energy": "Bi 76%, Te 19%"}, {"frequency_cm-1": 85, "symmetry": "A′ (⊥ b)", "relative_intensity": 2, "raman_active": true, "kinetic_energy": "Bi 54%, Te 36%"}, {"frequency_cm-1": 95, "symmetry": "A′ (⊥ b)", "relative_intensity": 0, "raman_active": true, "kinetic_energy": "Bi 73%, Te 21%"}, {"frequency_cm-1": 106, "symmetry": "A″ (∥ b)", "relative_intensity": 10, "raman_active": true, "kinetic_energy": "Bi 73%, Te 16%"}, {"frequency_cm-1": 107, "symmetry": "A′ (⊥ b)", "relative_intensity": 5, "raman_active": true, "kinetic_energy": "Bi 55%, O 23%, Te 22%"}, {"frequency_cm-1": 113, "symmetry": "A′ (⊥ b)", "relative_intensity": 26, "raman_active": true, "kinetic_energy": "Bi 36%, Te 34%, O 30%"}, {"frequency_cm-1": 119, "symmetry": "A″ (∥ b)", "relative_intensity": 29, "raman_active": true, "kinetic_energy": "Bi 41%, Te 33%, O 25%"}, {"frequency_cm-1": 122, "symmetry": "A″ (∥ b)", "relative_intensity": 0, "raman_active": true, "kinetic_energy": "Bi 48%, Te 28%, O 24%"}, {"frequency_cm-1": 134, "symmetry": "A′ (⊥ b)", "relative_intensity": 46, "raman_active": true, "kinetic_energy": "O 52%, Bi 26%, Te 22%"}, {"frequency_cm-1": 146, "symmetry": "A′ (⊥ b)", "relative_intensity": 12, "raman_active": true, "kinetic_energy": "Te 51%, O 28%, Bi 21%"}, {"frequency_cm-1": 147, "symmetry": "A″ (∥ b)", "relative_intensity": 10, "raman_active": true, "kinetic_energy": "Bi 41%, Te 35%, O 25%"}, {"frequency_cm-1": 159, "symmetry": "A″ (∥ b)", "relative_intensity": 0, "raman_active": true, "kinetic_energy": "O 48%, Te 40%"}, {"frequency_cm-1": 161, "symmetry": "A′ (⊥ b)", "relative_intensity": 18, "raman_active": true, "kinetic_energy": "O 49%, Te 32%, Bi 19%"}, {"frequency_cm-1": 164, "symmetry": "A″ (∥ b)", "relative_intensity": 6, "raman_active": true, "kinetic_energy": "O 65%, Te 24%", "motion": "bends Te₂O₈ groups"}, {"frequency_cm-1": 172, "symmetry": "A′ (⊥ b)", "relative_intensity": 24, "raman_active": true, "kinetic_energy": "O 63%, Bi 26%"}, {"frequency_cm-1": 179, "symmetry": "A″ (∥ b)", "relative_intensity": 0, "raman_active": true, "kinetic_energy": "O 74%, Te 24%"}, {"frequency_cm-1": 185, "symmetry": "A′ (⊥ b)", "relative_intensity": 24, "raman_active": true, "kinetic_energy": "O 54%, Te 36%"}, {"frequency_cm-1": 193, "symmetry": "A″ (∥ b)", "relative_intensity": 2, "raman_active": true, "kinetic_energy": "Te 60%, O 36%", "motion": "bends Te₂O₈ groups"}, {"frequency_cm-1": 195, "symmetry": "A′ (⊥ b)", "relative_intensity": 9, "raman_active": true, "kinetic_energy": "O 49%, Te 45%", "motion": "bends Te₂O₈ groups"}, {"frequency_cm-1": 200, "symmetry": "A″ (∥ b)", "relative_intensity": 2, "raman_active": true, "kinetic_energy": "Te 49%, O 28%, Bi 23%"}, {"frequency_cm-1": 227, "symmetry": "A′ (⊥ b)", "relative_intensity": 58, "raman_active": true, "kinetic_energy": "O 68%, Te 29%", "motion": "bends Te₂O₈ groups"}, {"frequency_cm-1": 231, "symmetry": "A″ (∥ b)", "relative_intensity": 9, "raman_active": true, "kinetic_energy": "O 83%, Te 16%", "motion": "bends Te₂O₈ groups"}, {"frequency_cm-1": 248, "symmetry": "A″ (∥ b)", "relative_intensity": 0, "raman_active": true, "kinetic_energy": "O 92%", "motion": "bends Te₂O₈ groups"}, {"frequency_cm-1": 249, "symmetry": "A′ (⊥ b)", "relative_intensity": 19, "raman_active": true, "kinetic_energy": "O 95%", "motion": "bends Te₂O₈ groups"}, {"frequency_cm-1": 265, "symmetry": "A″ (∥ b)", "relative_intensity": 3, "raman_active": true, "kinetic_energy": "O 95%", "motion": "bends Te₂O₈ groups"}, {"frequency_cm-1": 265, "symmetry": "A′ (⊥ b)", "relative_intensity": 1, "raman_active": true, "kinetic_energy": "O 96%", "motion": "bends Te₂O₈ groups"}, {"frequency_cm-1": 276, "symmetry": "A′ (⊥ b)", "relative_intensity": 27, "raman_active": true, "kinetic_energy": "O 86%", "motion": "bends Te₂O₈ groups"}, {"frequency_cm-1": 285, "symmetry": "A″ (∥ b)", "relative_intensity": 0, "raman_active": true, "kinetic_energy": "O 92%", "motion": "bends Te₂O₈ groups"}, {"frequency_cm-1": 297, "symmetry": "A′ (⊥ b)", "relative_intensity": 9, "raman_active": true, "kinetic_energy": "O 96%", "motion": "bends Te₂O₈ groups"}, {"frequency_cm-1": 299, "symmetry": "A″ (∥ b)", "relative_intensity": 2, "raman_active": true, "kinetic_energy": "O 93%", "motion": "bends Te₂O₈ groups"}, {"frequency_cm-1": 326, "symmetry": "A′ (⊥ b)", "relative_intensity": 100, "raman_active": true, "kinetic_energy": "O 64%, Te 34%", "motion": "bends Te₂O₈ groups"}, {"frequency_cm-1": 341, "symmetry": "A′ (⊥ b)", "relative_intensity": 36, "raman_active": true, "kinetic_energy": "O 85%", "motion": "bends Te₂O₈ groups"}, {"frequency_cm-1": 345, "symmetry": "A″ (∥ b)", "relative_intensity": 4, "raman_active": true, "kinetic_energy": "O 90%", "motion": "bends Te₂O₈ groups"}, {"frequency_cm-1": 350, "symmetry": "A″ (∥ b)", "relative_intensity": 0, "raman_active": true, "kinetic_energy": "O 89%", "motion": "bends Te₂O₈ groups"}, {"frequency_cm-1": 362, "symmetry": "A″ (∥ b)", "relative_intensity": 39, "raman_active": true, "kinetic_energy": "O 69%, Te 29%", "motion": "bends Te₂O₈ groups"}, {"frequency_cm-1": 363, "symmetry": "A′ (⊥ b)", "relative_intensity": 19, "raman_active": true, "kinetic_energy": "O 91%", "motion": "bends Te₂O₈ groups"}, {"frequency_cm-1": 374, "symmetry": "A′ (⊥ b)", "relative_intensity": 24, "raman_active": true, "kinetic_energy": "O 70%, Te 29%"}, {"frequency_cm-1": 381, "symmetry": "A″ (∥ b)", "relative_intensity": 3, "raman_active": true, "kinetic_energy": "O 91%", "motion": "bends Te₂O₈ groups"}, {"frequency_cm-1": 386, "symmetry": "A′ (⊥ b)", "relative_intensity": 9, "raman_active": true, "kinetic_energy": "O 97%", "motion": "bends Te₂O₈ groups"}, {"frequency_cm-1": 406, "symmetry": "A′ (⊥ b)", "relative_intensity": 2, "raman_active": true, "kinetic_energy": "O 94%", "motion": "bends Te₂O₈ groups"}, {"frequency_cm-1": 406, "symmetry": "A″ (∥ b)", "relative_intensity": 17, "raman_active": true, "kinetic_energy": "O 88%", "motion": "bends Te₂O₈ groups"}, {"frequency_cm-1": 425, "symmetry": "A″ (∥ b)", "relative_intensity": 38, "raman_active": true, "kinetic_energy": "O 87%", "motion": "bends Te₂O₈ groups"}, {"frequency_cm-1": 430, "symmetry": "A′ (⊥ b)", "relative_intensity": 13, "raman_active": true, "kinetic_energy": "O 98%", "motion": "bends Te₂O₈ groups"}, {"frequency_cm-1": 439, "symmetry": "A″ (∥ b)", "relative_intensity": 0, "raman_active": true, "kinetic_energy": "O 94%", "motion": "bends Te₂O₈ groups"}, {"frequency_cm-1": 443, "symmetry": "A′ (⊥ b)", "relative_intensity": 22, "raman_active": true, "kinetic_energy": "O 89%", "motion": "bends Te₂O₈ groups"}, {"frequency_cm-1": 447, "symmetry": "A″ (∥ b)", "relative_intensity": 1, "raman_active": true, "kinetic_energy": "O 96%", "motion": "bends Te₂O₈ groups"}, {"frequency_cm-1": 502, "symmetry": "A′ (⊥ b)", "relative_intensity": 19, "raman_active": true, "kinetic_energy": "O 93%", "motion": "bends Te₂O₈ groups"}, {"frequency_cm-1": 504, "symmetry": "A″ (∥ b)", "relative_intensity": 37, "raman_active": true, "kinetic_energy": "O 95%", "motion": "stretches Te–O antisymmetrically"}, {"frequency_cm-1": 508, "symmetry": "A″ (∥ b)", "relative_intensity": 3, "raman_active": true, "kinetic_energy": "O 96%", "motion": "bends Te₂O₈ groups"}, {"frequency_cm-1": 508, "symmetry": "A′ (⊥ b)", "relative_intensity": 9, "raman_active": true, "kinetic_energy": "O 98%", "motion": "stretches Te–O antisymmetrically"}, {"frequency_cm-1": 554, "symmetry": "A′ (⊥ b)", "relative_intensity": 51, "raman_active": true, "kinetic_energy": "O 96%", "motion": "stretches Te–O antisymmetrically"}, {"frequency_cm-1": 569, "symmetry": "A′ (⊥ b)", "relative_intensity": 74, "raman_active": true, "kinetic_energy": "O 92%", "motion": "stretches Te–O antisymmetrically"}, {"frequency_cm-1": 573, "symmetry": "A″ (∥ b)", "relative_intensity": 31, "raman_active": true, "kinetic_energy": "O 93%", "motion": "stretches Te–O antisymmetrically"}, {"frequency_cm-1": 594, "symmetry": "A″ (∥ b)", "relative_intensity": 2, "raman_active": true, "kinetic_energy": "O 97%", "motion": "stretches Te–O antisymmetrically"}, {"frequency_cm-1": 610, "symmetry": "A″ (∥ b)", "relative_intensity": 0, "raman_active": true, "kinetic_energy": "O 97%", "motion": "stretches Te–O"}, {"frequency_cm-1": 614, "symmetry": "A′ (⊥ b)", "relative_intensity": 13, "raman_active": true, "kinetic_energy": "O 95%", "motion": "stretches Te–O antisymmetrically"}, {"frequency_cm-1": 632, "symmetry": "A′ (⊥ b)", "relative_intensity": 34, "raman_active": true, "kinetic_energy": "O 93%", "motion": "stretches Te–O antisymmetrically"}, {"frequency_cm-1": 646, "symmetry": "A″ (∥ b)", "relative_intensity": 23, "raman_active": true, "kinetic_energy": "O 95%", "motion": "stretches Te–O antisymmetrically"}, {"frequency_cm-1": 650, "symmetry": "A′ (⊥ b)", "relative_intensity": 27, "raman_active": true, "kinetic_energy": "O 96%", "motion": "stretches Te–O antisymmetrically"}, {"frequency_cm-1": 672, "symmetry": "A″ (∥ b)", "relative_intensity": 15, "raman_active": true, "kinetic_energy": "O 93%", "motion": "stretches Te–O"}, {"frequency_cm-1": 710, "symmetry": "A′ (⊥ b)", "relative_intensity": 11, "raman_active": true, "kinetic_energy": "O 94%", "motion": "stretches Te–O"}, {"frequency_cm-1": 719, "symmetry": "A″ (∥ b)", "relative_intensity": 0, "raman_active": true, "kinetic_energy": "O 97%", "motion": "stretches Te–O"}, {"frequency_cm-1": 724, "symmetry": "A′ (⊥ b)", "relative_intensity": 10, "raman_active": true, "kinetic_energy": "O 99%", "motion": "stretches Te–O"}, {"frequency_cm-1": 743, "symmetry": "A″ (∥ b)", "relative_intensity": 0, "raman_active": true, "kinetic_energy": "O 92%", "motion": "stretches Te–O"}]}, "ground_state": {"method": "r²SCAN", "program": "dft", "energy_above_hull_meV_per_atom": 0, "magnetic_order": "none"}, "notes_on_the_results": {"notes": ["The Born charges, as means over directions and each element's atoms, are 4.84 for Bi, 5.23 for Te and −2.52 for O. A line's dipole needn't follow from the mean Born charges, since their principal values run from 3.27 to 6.01 for Bi, from 2.76 to 6.95 for Te and from −4.37 to −1.21 for O.", "The remaining notes are on the crystal's structure and ground state.", "Without spin–orbit coupling, a wide gap in r²SCAN of an oxide of Bi is typically within about 10% of the measured edge of absorption."]}, "run_times": {"this_property": ["r²SCAN DFPT Γ-point phonons, permittivity and Born charges with their ground state (24 atoms, 30 k-points, further k-points of its own for the field's response): 6 s on one H100 GPU."]}}